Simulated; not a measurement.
{"formula": "BaSc2Se4", "space_group": "Cmcm", "property": "orbital make-up of the electronic states", "method": {"name": "r²SCAN+rVV10, with Löwdin's projections of the states", "program": "our DFT code", "known_error": "In our tests on 61 crystals, our DFT code and VASP agreed within 0.05 eV on a centre and 1 point on a share nine times in ten, but another choice of orbitals often changes a share by 10 to 60% of itself, and typically moves a centre by 0.1 eV, or by 0.3 for an early metal's d and 0.7 for a metal's p."}, "notes": ["Our DFT code projects the states on free atoms' orbitals, made orthogonal by Löwdin's method, and our own script averages over energy, so counts and shares are approximate.", "A shell's centre is the mean energy of the middle 80% of its filled states, over all its element's atoms, and its marks are the means around their 10% and 90% points. Its count includes its share of the bonds, so a formally empty shell has one too.", "Energies are from the valence-band top, and states are counted down to −17 eV. A shell may have gaps between its marks, so its centre is a mean and needn't be a level. Weight in a distant band can pull a mark far out, and the centre too.", "The shares of the highest filled and the lowest empty state are means over any states that are degenerate with them. Those within 0.3 eV can differ, since a flatter band nearby can outweigh that state.", "The rest of the states lies in shells that aren't named, such as most elements' outer s, or in no orbital, as between the atoms. Most metals' empty p shells aren't projected on, so their neighbours' counts and shares take in part of that weight.", "The empty d shell of Ba is projected on for the shares, and not for the counts.", "The d shells of Ba and Sc are wide enough to take in part of the neighbours' states, so their weight in the filled states can be too high.", "These states are calculated without spin–orbit coupling, which would split Ba 5p and Se 4p."], "caution": "The crystal's structure or ground state is in some doubt; see the notes after the results.", "structure": {"cell": {"a": 4.034, "b": 13.059, "c": 13.616}, "sites": [["Ba", "4c", 0, 0.1087, 0.25], ["Sc", "8f", 0, 0.3646, 0.0654], ["Se", "4a", 0, 0, 0], ["Se", "4c", 0, 0.4219, 0.25], ["Se", "8f", 0, 0.2659, 0.6074]], "relaxed_in": "r²SCAN+rVV10", "starting_structure": "a calculated one from the Alexandria database"}, "values": {"filled_shells": {"Ba 5p": {"electrons_per_atom": 6.0, "centre_eV": -12.42, "lower_mark_eV": -13.3, "upper_mark_eV": -11.4}, "Sc 3d": {"electrons_per_atom": 1.6, "centre_eV": null, "lower_mark_eV": null, "upper_mark_eV": -1.1}, "Se 4p": {"electrons_per_atom": 4.9, "centre_eV": -2.22, "lower_mark_eV": -3.7, "upper_mark_eV": -0.8}}, "shares_within_0.3_eV_of_the_valence_band_top_percent": {"Se 4p": 90, "Sc 3d": 6, "Ba 5d": 2, "the rest": 2}, "shares_within_0.3_eV_of_the_conduction_band_bottom_percent": {"Sc 3d": 74, "Ba 5d": 14, "Se 4p": 5, "the rest": 6}, "shares_of_the_highest_filled_state_percent": {"Se 4p": 92, "Sc 3d": 6, "Ba 5d": 1, "the rest": 1}, "shares_of_the_lowest_empty_state_percent": {"Sc 3d": 73, "Ba 5d": 19, "Se 4p": 2, "the rest": 6}}, "ground_state": {"method": "r²SCAN+rVV10", "program": "our DFT code", "energy_above_hull_meV_per_atom": 38, "magnetic_order": "none"}, "notes_on_the_results": {"notes": ["Part of Sc 3d lies far down, among the s bands, which pull its lower mark down to −8.2 eV, and can pull its centre too, which comes out at −2.51 eV, so neither is given as a value.", "The highest energy at which Ba 5p holds most of the states is −11.94 eV, with no empty range between that and the next filled states.", "The remaining notes are on the crystal's structure and ground state.", "The crystal lies 38 meV per atom above another structure of this formula, one built by analogy with a form of BaLu₂Se₄, in space group Pnma.", "At its size, the gap in r²SCAN+rVV10 is typically 20 to 40% too narrow, by our tests, and can be under half the real one."]}, "run_times": {"this_property": ["Our DFT code, r²SCAN+rVV10 single point with density of states, 2 runs (14 atoms, 192 k-points, 900-point k-mesh for the density of states): 58 to 70 s each on 16 vCPUs (AMD EPYC).", "Of these, the runs added for the analysis of the shells (methods run: r²SCAN+rVV10) used 19 vCPU-minutes.", "Of these, the runs added for the analysis of the band edges (methods run: r²SCAN+rVV10) used 15 vCPU-minutes.", "A calculation may also rest on runs that weren't added for it."]}}